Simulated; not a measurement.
{"material": "amorphous SiO₂/largely crystalline HfO₂ with an oxide layer of 50% Mg and 50% Rb", "family": "dipole layers between amorphous silica and largely crystalline hafnia", "design": {"dopant": "Rb", "codopant": "Mg", "share": 50}, "added_cations_1e14_per_cm2": {"Mg": 3.63, "Rb": 3.63}, "method": "Learned potentials made this structure. NEP89 quenched the two films, and PET-MAD relaxed them, and then, with every mass set to 25 u, melted the middle of the stack at 5000 K, held it at 3200 K for 4.5 ps, cooled it to 1400 K in 9 ps and then to 100 K, and relaxed it. r²SCAN at 500 eV (PAW, Γ point, dipole correction) then relaxed it for up to 12 steps, towards 0.12 eV/Å. Atoms tagged 0 stayed where the potentials put them, and those tagged 2 moved as one body. The undoped stacks' and crystalline oxides' values were calculated beforehand in the DFT code, with the same PAW files. A threshold shift is the vacuum step of a blank, which is the same stack with a layer of HfO₂, less this stack's.", "check_against_measurements": "This method missed its check: for six elements, differences between mean shifts were 0.32 V off, where 0.25 was allowed and predicting no change gives 0.44. That supports a large change's direction, and not its size. The other quantities are unchecked. No measured shift was compared for Rb.", "limits": "There is no silicon channel, gate metal or fixed charge, and the layer was put at the interface by hand. The potentials have no explicit long-range electrostatics. PET-MAD's energies favour large dipoles more than r²SCAN's do, so it probably exaggerates differences between layers. The slab's free faces can set its gap. The melt's height is fixed by an assumed volume for each oxide, which the added thickness mostly repeats.", "note": "This is one small glass. Its step scatters from glass to glass by 0.6 to 1.2 V, depending on the layer, so only the mean of many is a prediction. A state's shares are as the DFT code divides it among the atoms, and another division would give other shares.", "zero_of_the_shifts": "The blank only adds HfO₂ to HfO₂, which should shift nothing, yet its vacuum step lies 0.26 ± 0.05 V from that of the stack with no layer, for an unknown cause. So the zero of these shifts is unsure by about that much, and those from the blank were mostly more negative than the measured ones.", "threshold_shift_of_all_cells_V": {"mean": -1.329, "standard_error": 0.092, "cells": 126, "mean_from_the_stack_with_no_layer": -1.071}, "r2SCAN": {"vacuum_step_hafnia_less_silica_eV": 0.022, "slab_gap_eV": 3.641, "highest_filled_state_shares": {"Si": 0.0, "O": 0.93, "Hf": 0.04, "Mg": 0.0, "Rb": 0.03}, "lowest_empty_state_shares": {"Si": 0.21, "O": 0.66, "Hf": 0.04, "Mg": 0.03, "Rb": 0.06}, "threshold_shift_V": -0.874, "largest_force_left_eV_per_angstrom": 0.108, "dopants": {"Mg": {"effective_coordination_number": 4.15, "oxygen_bond_angstrom": 2.015, "share_of_its_oxygens_on_Si": 0.17, "share_of_its_oxygens_on_Hf": 0.89}, "Rb": {"effective_coordination_number": 5.37, "oxygen_bond_angstrom": 2.938, "share_of_its_oxygens_on_Si": 0.17, "share_of_its_oxygens_on_Hf": 0.89}}, "Si_O_Si_bridges": 46, "oxygens_on_one_Si": 4, "O_O_bonds": 0}, "structure_from_the_learned_potentials": {"cell_angstrom": [10.5, 10.5, 29.0], "elements": "Si O Si O O O O O O Si O O O O Si Si O Si O Si O O O O Si O Si Si O O Si O O Si Si Si O O O Si O Si O O O Si Si Si Si O O O O O O O O O O O Si Si O O Si O O Si O O O O O O O Hf Hf O O Hf O O O Hf O O Hf O Hf O O Hf O Hf O O Hf Hf O O Hf O O Hf O O O O Hf Hf Hf O O O O O Hf O Hf O O O O O O O O Hf Hf O O O Hf Hf Hf O O O O O O Hf Hf O O O O O Mg Rb Rb O Rb Rb Mg O Mg Mg", "tags": "00010100001101010001111001111001111101100101001000011001000111011110001111212111112121212121211111221211212122221112212222211211122122121222122211111111111111", "positions_angstrom": [[9.522, 5.212, 6.554], [1.116, 10.161, 7.764], [8.882, 2.516, 6.547], [1.66, 10.078, 12.825], [2.77, 6.05, 5.721], [0.16, 2.65, 11.885], [8.828, 3.955, 5.77], [6.67, 3.954, 9.12], [2.35, 8.626, 5.839], [1.227, 9.735, 6.175], [0.09, 8.122, 12.781], [9.764, 5.369, 12.684], [7.623, 1.512, 6.28], [4.51, 8.33, 10.149], [9.323, 7.994, 6.494], [3.247, 4.499, 9.306], [2.025, 3.406, 5.459], [4.542, 7.228, 9.004], [2.175, 1.933, 7.51], [3.85, 1.037, 10.9], [8.409, 1.312, 10.554], [0.747, 1.706, 9.705], [2.745, 2.06, 11.582], [5.944, 7.46, 8.186], [6.15, 8.318, 6.806], [4.164, 10.248, 11.827], [9.576, 9.403, 13.311], [10.379, 8.085, 9.571], [3.045, 0.551, 9.536], [8.635, 5.38, 7.922], [1.447, 2.0, 6.052], [7.152, 9.382, 10.713], [5.358, 1.732, 10.826], [7.178, 8.259, 11.916], [9.091, 5.821, 11.276], [1.424, 2.672, 10.847], [1.71, 0.561, 5.332], [4.204, 3.248, 9.429], [5.639, 8.107, 12.477], [3.375, 7.465, 6.29], [9.518, 6.581, 5.711], [9.228, 1.653, 11.945], [7.717, 8.217, 6.386], [4.104, 5.82, 9.73], [3.365, 7.484, 7.915], [2.111, 4.739, 6.435], [1.507, 8.691, 12.022], [8.258, 4.146, 8.897], [6.875, 0.624, 7.446], [3.033, 4.495, 7.731], [9.944, 7.774, 8.0], [8.559, 2.401, 13.16], [8.797, 4.467, 10.401], [5.924, 9.937, 6.898], [8.842, 2.826, 8.145], [9.562, 9.389, 10.009], [4.935, 7.755, 5.834], [0.576, 4.932, 6.934], [10.242, 9.147, 5.805], [1.289, 8.508, 10.386], [8.257, 10.298, 9.91], [5.683, 2.673, 9.502], [5.98, 1.523, 8.438], [10.053, 6.698, 10.322], [4.305, 8.653, 11.703], [7.759, 6.788, 11.509], [8.053, 8.848, 13.147], [1.67, 0.915, 8.662], [10.326, 1.927, 6.175], [8.086, 10.448, 8.291], [1.916, 4.123, 10.221], [2.953, 7.918, 12.282], [9.746, 4.187, 18.484], [5.414, 3.137, 15.259], [1.39, 4.661, 23.664], [1.482, 0.304, 14.733], [8.395, 6.106, 22.134], [1.527, 7.095, 15.174], [1.423, 1.0, 20.04], [6.505, 7.233, 19.434], [8.329, 6.266, 19.991], [1.977, 8.84, 18.874], [6.638, 2.27, 21.658], [1.297, 0.068, 18.24], [1.383, 2.217, 23.601], [5.529, 8.998, 19.313], [3.138, 3.513, 23.24], [1.558, 6.064, 20.021], [6.64, 3.52, 23.244], [4.412, 3.737, 19.134], [4.893, 9.912, 23.66], [10.2, 5.999, 19.181], [10.137, 7.513, 21.643], [0.896, 3.535, 16.888], [9.998, 9.888, 14.747], [7.776, 9.712, 17.617], [1.593, 7.592, 17.114], [4.241, 2.044, 16.227], [6.643, 10.24, 21.847], [8.396, 9.918, 23.658], [6.647, 0.228, 18.797], [3.143, 4.984, 21.848], [10.157, 7.542, 17.928], [3.008, 5.213, 18.784], [10.139, 10.239, 21.837], [4.779, 6.313, 19.945], [3.138, 2.263, 21.652], [8.414, 0.677, 20.03], [4.893, 0.854, 22.138], [10.143, 8.767, 23.226], [1.39, 0.851, 22.126], [10.132, 2.267, 21.646], [3.398, 0.734, 15.005], [2.833, 3.591, 16.519], [2.904, 1.088, 17.87], [8.391, 2.225, 23.61], [4.893, 6.102, 22.137], [7.526, 2.577, 18.71], [3.144, 8.765, 23.23], [6.653, 7.518, 21.652], [3.146, 7.511, 21.648], [3.145, 10.236, 21.84], [4.887, 4.664, 23.668], [10.403, 4.568, 15.316], [5.602, 0.959, 17.266], [1.392, 7.47, 23.596], [4.993, 1.227, 20.025], [9.384, 2.319, 19.337], [10.335, 6.392, 14.432], [8.402, 7.474, 23.609], [6.642, 4.991, 21.855], [0.754, 2.123, 15.076], [8.391, 0.858, 22.132], [1.392, 6.098, 22.13], [3.163, 2.145, 19.568], [4.886, 2.22, 23.614], [1.236, 5.551, 17.546], [4.898, 7.471, 23.607], [8.392, 4.668, 23.665], [10.142, 4.985, 21.844], [3.402, 6.926, 17.737], [6.648, 8.768, 23.236], [10.138, 3.514, 23.236], [1.394, 9.912, 23.651], [1.488, 9.629, 16.418], [9.706, 0.151, 12.296], [1.813, 3.513, 18.954], [8.866, 7.132, 15.292], [3.614, 8.184, 19.736], [7.442, 4.581, 16.456], [7.809, 1.154, 15.499], [10.427, 1.668, 17.761], [3.772, 5.013, 14.16], [5.085, 8.791, 16.137], [10.165, 3.326, 13.81], [6.933, 6.974, 17.602], [6.07, 3.018, 19.891], [8.472, 8.039, 16.956]]}, "structure_after_r2SCAN": {"cell_angstrom": [10.5, 10.5, 29.0], "elements": "Si O Si O O O O O O Si O O O O Si Si O Si O Si O O O O Si O Si Si O O Si O O Si Si Si O O O Si O Si O O O Si Si Si Si O O O O O O O O O O O Si Si O O Si O O Si O O O O O O O Hf Hf O O Hf O O O Hf O O Hf O Hf O O Hf O Hf O O Hf Hf O O Hf O O Hf O O O O Hf Hf Hf O O O O O Hf O Hf O O O O O O O O Hf Hf O O O Hf Hf Hf O O O O O O Hf Hf O O O O O Mg Rb Rb O Rb Rb Mg O Mg Mg", "tags": "00010100001101010001111001111001111101100101001000011001000111011110001111212111112121212121211111221211212122221112212222211211122122121222122211111111111111", "positions_angstrom": [[9.522, 5.212, 6.554], [1.116, 10.161, 7.764], [8.882, 2.516, 6.547], [1.634, 10.188, 12.66], [2.77, 6.05, 5.721], [0.136, 2.698, 11.827], [8.828, 3.955, 5.77], [6.67, 3.954, 9.12], [2.35, 8.626, 5.839], [1.227, 9.735, 6.175], [0.058, 8.219, 12.694], [9.773, 5.414, 12.625], [7.623, 1.512, 6.28], [4.492, 8.351, 10.122], [9.323, 7.994, 6.494], [3.253, 4.501, 9.303], [2.025, 3.406, 5.459], [4.542, 7.228, 9.004], [2.175, 1.933, 7.51], [3.843, 1.062, 10.903], [8.374, 1.362, 10.5], [0.74, 1.715, 9.682], [2.731, 2.086, 11.556], [5.944, 7.46, 8.186], [6.15, 8.318, 6.806], [4.182, 10.272, 11.816], [9.544, 9.481, 13.272], [10.372, 8.107, 9.561], [3.046, 0.557, 9.533], [8.635, 5.38, 7.922], [1.447, 2.0, 6.052], [7.123, 9.414, 10.683], [5.351, 1.759, 10.832], [7.164, 8.294, 11.888], [9.08, 5.858, 11.237], [1.412, 2.69, 10.822], [1.71, 0.561, 5.332], [4.209, 3.251, 9.405], [5.621, 8.108, 12.435], [3.375, 7.465, 6.29], [9.518, 6.581, 5.711], [9.182, 1.736, 11.895], [7.717, 8.217, 6.386], [4.116, 5.821, 9.725], [3.365, 7.484, 7.915], [2.111, 4.739, 6.435], [1.484, 8.764, 11.953], [8.258, 4.146, 8.897], [6.875, 0.624, 7.446], [3.033, 4.495, 7.731], [9.944, 7.774, 8.0], [8.506, 2.547, 13.056], [8.789, 4.489, 10.389], [5.924, 9.937, 6.898], [8.842, 2.826, 8.145], [9.549, 9.4, 10.013], [4.935, 7.755, 5.834], [0.576, 4.932, 6.934], [10.242, 9.147, 5.805], [1.297, 8.53, 10.32], [8.25, 10.323, 9.912], [5.686, 2.676, 9.503], [5.98, 1.523, 8.438], [10.058, 6.712, 10.29], [4.289, 8.68, 11.677], [7.754, 6.827, 11.467], [8.024, 8.916, 13.103], [1.67, 0.915, 8.662], [10.326, 1.927, 6.175], [8.086, 10.448, 8.291], [1.912, 4.137, 10.192], [2.922, 7.979, 12.25], [9.747, 4.356, 18.334], [5.418, 3.386, 15.103], [1.356, 4.843, 23.437], [1.496, 0.486, 14.559], [8.361, 6.288, 21.907], [1.51, 7.245, 14.997], [1.396, 1.175, 19.813], [6.467, 7.403, 19.21], [8.289, 6.448, 19.757], [1.983, 9.035, 18.659], [6.604, 2.452, 21.431], [1.278, 0.25, 18.025], [1.35, 2.399, 23.375], [5.501, 9.178, 19.096], [3.105, 3.695, 23.014], [1.547, 6.267, 19.798], [6.606, 3.702, 23.018], [4.399, 3.902, 18.877], [4.859, 10.094, 23.434], [10.184, 6.196, 18.996], [10.103, 7.695, 21.416], [0.881, 3.703, 16.762], [10.002, 10.012, 14.674], [7.717, 9.892, 17.409], [1.58, 7.775, 16.932], [4.236, 2.279, 16.033], [6.609, 10.422, 21.621], [8.362, 10.1, 23.432], [6.614, 0.418, 18.606], [3.109, 5.166, 21.622], [10.137, 7.752, 17.75], [3.002, 5.389, 18.552], [10.106, 10.421, 21.61], [4.738, 6.485, 19.706], [3.104, 2.445, 21.426], [8.39, 0.847, 19.811], [4.859, 1.036, 21.912], [10.109, 8.949, 23.0], [1.357, 1.033, 21.899], [10.098, 2.449, 21.42], [3.388, 0.979, 14.785], [2.82, 3.843, 16.368], [2.846, 1.321, 17.628], [8.357, 2.407, 23.383], [4.859, 6.284, 21.91], [7.518, 2.75, 18.505], [3.111, 8.947, 23.004], [6.619, 7.7, 21.425], [3.113, 7.693, 21.421], [3.111, 10.418, 21.613], [4.853, 4.846, 23.442], [10.321, 4.693, 15.235], [5.57, 1.162, 17.069], [1.359, 7.652, 23.369], [4.966, 1.409, 19.798], [9.378, 2.491, 19.162], [10.321, 6.49, 14.336], [8.369, 7.656, 23.382], [6.608, 5.173, 21.628], [0.744, 2.274, 14.925], [8.357, 1.04, 21.905], [1.358, 6.28, 21.903], [3.144, 2.325, 19.359], [4.852, 2.402, 23.388], [1.186, 5.742, 17.364], [4.864, 7.653, 23.38], [8.358, 4.85, 23.439], [10.108, 5.167, 21.618], [3.392, 7.09, 17.478], [6.614, 8.95, 23.01], [10.105, 3.696, 23.01], [1.36, 10.094, 23.424], [1.552, 9.804, 16.211], [9.63, 0.231, 12.249], [1.794, 3.706, 18.784], [8.86, 7.28, 15.139], [3.592, 8.356, 19.531], [7.443, 4.748, 16.336], [7.886, 1.399, 15.463], [10.394, 1.84, 17.569], [3.914, 5.523, 14.341], [5.054, 9.06, 15.998], [10.12, 3.472, 13.712], [6.868, 7.166, 17.372], [6.057, 3.22, 19.666], [8.445, 8.226, 16.779]]}, "run_times": ["melt and quench of 2 cells with the learned potential PET-MAD, 64 runs (158 atoms): 4,064 to 5,571 s each on 4 vCPUs (AMD EPYC).", "r²SCAN relaxation, 126 runs (158 atoms): 115 to 1,168 s each on 16 vCPUs (AMD EPYC, Intel Xeon).", "HSE06 single point, 4 runs (158 atoms): 514 to 966 s each on 16 vCPUs (AMD EPYC, Intel Xeon)."]}